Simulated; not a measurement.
{"formula": "C10H16CoO10", "space_group": "P-1", "property": "relaxed structure and formation energy", "method": {"name": "r²SCAN+U+rVV10 (U = 2.3 eV on Co)", "program": "dft", "known_error": "On molecular and organic crystals with hydrogen in our tests, none with a Hubbard U, it put 14 formation energies 0.1 eV per atom below their measured enthalpies, and made volumes 5% too small, on average. Its competing phases and elements may have used one too. Put on one zero, their energies agreed within 0.13 meV per atom in nine of ten, but about one magnetic run in fifty ended in another state."}, "notes": ["A learned potential took the relaxation's first steps, and DFT finished it. No distortion of lower symmetry was looked for, except any that an order of spins or orbitals brings, so the crystal may be unstable against one.", "The hull is built from a list of measured and predicted phases of these elements, in the same method. Most of those were relaxed by a learned potential and then loosely by DFT, which in a few left the potential's cell as it was.", "The energies of the metals with a U, and of O₂, F₂ and Cl₂, each have a shift that is fitted to measured formation enthalpies.", "The formation energy leaves out zero-point energy, which matters with so much hydrogen.", "An organic compound can lie far above the hull and still keep, since its bonds change only over high barriers.", "The groups are judged by their atoms' distances, and leave out bonds to metals.", "A label such as H1 counts that element's sites, in the structure's order.", "The formation energy is relative to Co's fitted energy, H₂ molecules, graphite and O₂'s fitted energy.", "Our list of phases has no other structure of this formula, so none was compared.", "In our tests on oxides, the gap in r²SCAN with a U missed measured ones by 0.5 eV on average, and was about as often too wide as too narrow.", "r²SCAN+U+rVV10 can choose the wrong magnetic order, or give one to a crystal that really has none."], "caution": "Some of these results are doubtful; see the notes after them.", "structure": {"cell": {"a": 4.816, "b": 5.573, "c": 11.721, "alpha": 93.82, "beta": 93.57, "gamma": 95.48}, "sites": [["Co", "1a", 0, 0, 0], ["H", "2i", 0.0329, 0.7011, 0.6459], ["H", "2i", 0.1594, 0.6915, 0.842], ["H", "2i", 0.2137, 0.366, 0.9232], ["H", "2i", 0.2794, 0.7268, 0.3897], ["H", "2i", 0.3344, 0.3673, 0.5108], ["H", "2i", 0.3951, 0.916, 0.849], ["H", "2i", 0.4528, 0.2943, 0.0132], ["H", "2i", 0.4963, 0.5691, 0.2988], ["C", "2i", 0.018, 0.8324, 0.5819], ["C", "2i", 0.1903, 0.2054, 0.5066], ["C", "2i", 0.1875, 0.7521, 0.2109], ["C", "2i", 0.2096, 0.0376, 0.5893], ["C", "2i", 0.3945, 0.7362, 0.3122], ["O", "2i", 0.0301, 0.3926, 0.7954], ["O", "2i", 0.2628, 0.8206, 0.8926], ["O", "2i", 0.2489, 0.9081, 0.1408], ["O", "2i", 0.2556, 0.3192, 1.0019], ["O", "2i", 0.4059, 0.0589, 0.6792]], "relaxed_in": "r²SCAN+U+rVV10 (U = 2.3 eV on Co)", "before_relaxation": {"source": "a measured one from the Crystallography Open Database", "space_group": "P-1", "cell": {"a": 4.922, "b": 5.797, "c": 11.804, "alpha": 92.41, "beta": 94.98, "gamma": 96.91}, "sites": [["Co", "1a", 0, 0, 0], ["H", "2i", 0.036, 0.7278, 0.6357], ["H", "2i", 0.135, 0.714, 0.852], ["H", "2i", 0.234, 0.35, 0.932], ["H", "2i", 0.3072, 0.7301, 0.3791], ["H", "2i", 0.3076, 0.3381, 0.5121], ["H", "2i", 0.332, 0.903, 0.845], ["H", "2i", 0.44, 0.287, 0.008], ["H", "2i", 0.492, 0.5999, 0.3023], ["C", "2i", 0.0215, 0.8378, 0.5811], ["C", "2i", 0.1844, 0.2025, 0.5076], ["C", "2i", 0.1938, 0.7485, 0.2082], ["C", "2i", 0.2059, 0.0388, 0.59], ["C", "2i", 0.401, 0.7384, 0.3102], ["O", "2i", 0.018, 0.3961, 0.7969], ["O", "2i", 0.2343, 0.8264, 0.8891], ["O", "2i", 0.2499, 0.8991, 0.1367], ["O", "2i", 0.2704, 0.3025, 0.9983], ["O", "2i", 0.4015, 0.0613, 0.6818]]}}, "values": {"formation_energy_eV_per_atom": -0.692, "energy_above_hull_meV_per_atom": 147, "band_gap_eV": 3.17, "gap_is_direct": true, "least_direct_gap_eV": 3.17, "density_g_per_cm3": 1.89, "volume_Å3_per_atom": 8.42, "magnetic_order": "ferromagnetic", "kind_of_order_is_decided_in_this_method": false, "net_moment_μB_per_formula_unit": 3.0, "covalent_groups_of_non_metals_per_formula_unit": {"C10H8O6": 1, "H2O": 4}, "dimensions_of_bonding": 1, "is_polar": false, "nearest_neighbours_Å": {"H–O": 0.98, "H–C": 1.08, "C–O": 1.25, "Co–O": 2.06}, "neighbours": {"Co": "6 O (2 at 2.06, 2 at 2.10 and 2 at 2.11 Å) [CoO₆ octahedron]", "H1, H4, H5 and H8": "1 C at 1.08 to 1.10 Å", "H2, H6 and H7": "1 O at 0.98 Å, facing 1 O at 1.76 to 1.89 Å (O–H···O 143 to 157°)", "H3": "1 O at 0.99 Å, facing 1 O at 1.71 Å (O–H···O 160°)", "C1 and C2": "1 H at 1.08 to 1.09 Å and 2 C at 1.39 to 1.40 Å (C–C–C 120°)", "C3": "2 O at 1.25 and 1.26 Å (126° apart) and 1 C at 1.52 Å", "C4": "1 O at 1.36 Å and 2 C at 1.39 and 1.40 Å", "C5": "2 H at 1.09 and 1.10 Å (109° apart), 1 O at 1.41 Å and 1 C at 1.52 Å (O–C–C 109°)", "O1": "1 C at 1.25 Å", "O2 and O4": "2 H at 0.98 to 0.99 Å (110° apart) and 1 Co at 2.06 to 2.11 Å", "O3": "1 C at 1.26 Å and 1 Co at 2.10 Å (C–O–Co 128°)", "O5": "2 C at 1.36 and 1.41 Å (117° apart)"}, "lowest_mixture_of_other_formulas": [{"formula": "H2O", "space_group": "R-3", "share_of_atoms": 0.649, "formation_energy_eV_per_atom": -1.085, "structure_is_from": "the Materials Project"}, {"formula": "C", "share_of_atoms": 0.252}, {"formula": "CoCO3", "space_group": "R-3c", "share_of_atoms": 0.09, "formation_energy_eV_per_atom": -1.506, "structure_is_from": "the Materials Project"}, {"formula": "Co", "share_of_atoms": 0.009}], "energy_above_that_mixture_meV_per_atom": 147}, "measured": ["Measured at an unlisted temperature: a = 4.922 Å, b = 5.797 Å, c = 11.804 Å, α = 92.41°, β = 94.98° and γ = 96.91° (Gao et al., Acta Crystallographica E, 2004; COD 2204158). The relaxed volume is 6.3% smaller. In the measured cell, the relaxed fractional coordinates put every atom but H within 0.16 Å of its measured place, and every H within 0.31 Å. A measured place of H is often rough, above all where it was found with X-rays, which hardly see H and put it too near the atom that it is bonded to.", "Measured: volume 8.99 Å³/atom (293 K, diffraction)."], "notes_on_the_results": {"notes": ["Another state ties with parallel spins, which are shown by convention.", "The lowest orders that were compared lie within 1 meV per magnetic atom of each other, so in this method the crystal would order only below about 10 K, if at all, unless other pairs of spins couple more strongly.", "Its volume ends 6% smaller than in the measured structure from which it began. The calculation leaves out thermal and zero-point expansion.", "The strongest bonds, judged by their lengths, form chains, and the shortest contact between those is H–O at 1.76 Å. Between atoms other than H it is O–O at 2.69 Å.", "Without a learned potential's first steps, DFT ends in a similar structure, which isn't clearly lower.", "The lowest calculated mixture of competing phases rests on the fitted energy of Co, with which that metal's compounds are usually off by 0.1 eV for each of its atoms, and seldom by over 0.3. Alloys and other metal-rich compounds of Co are left out in r²SCAN+U+rVV10, and one of them might lower the mixture.", "The magnetic order is undecided, since the lowest states are too close to rank with confidence.", "Occupations of the d shells' natural orbitals, out of 1 for each spin, with U = 2.3 eV on Co: Co, majority 1.00 × 5 and minority 1.00, 0.99, 0.11, 0.10, 0.02.", "The electrons with a U may settle in several states, and this is the lowest that a search found in this cell.", "The band gap is direct, at the zone-boundary point k = (0.5, 0, −0.5). Both edges of the gap belong to the minority spin. The valence bands are as high at the zone-boundary point k = (0.5, 0, 0), to within 0.01 eV. Here k is in the reciprocal axes of the conventional cell."]}, "run_times": {"relaxation_and_ground_state": ["The learned potential PET-OMat, first guess at the structure, which DFT may not use (37 atoms): 19 s on 4 vCPUs (AMD EPYC).", "r²SCAN+U+rVV10 single point, 34 runs: from 6 s (37 atoms, 32 k-points, light settings) to 25 s (74 atoms, 16 k-points, spin-polarised, light settings) on 16 vCPUs (AMD EPYC), summing to 8.0 min.", "r²SCAN+U+rVV10 search for the lowest filling of the orbitals, 4 runs (37 atoms, 9 k-points, spin-polarised, light settings): 15 to 46 s each on 16 vCPUs (AMD EPYC), summing to 2.0 min.", "r²SCAN+U+rVV10 relaxation, 8 runs (spin-polarised): from 15 s (37 atoms, 32 k-points, 2 steps) to 1.8 min (74 atoms, 72 k-points, 2 steps) on 16 vCPUs (AMD EPYC), summing to 7.5 min.", "r²SCAN+U+rVV10 single point with band energies, 2 runs (37 atoms, 144 k-points, spin-polarised): 20 s (bands at 30 k-points) and 54 s (bands at 132 k-points) on 16 vCPUs (AMD EPYC).", "Together these used 5.0 vCPU-hours."]}}